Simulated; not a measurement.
{"material": "amorphous SiO₂/largely crystalline HfO₂ with an oxide layer of 75% Gd and 25% Zr", "family": "dipole layers between amorphous silica and largely crystalline hafnia", "design": {"dopant": "Zr", "codopant": "Gd", "share": 75}, "added_cations_1e14_per_cm2": {"Gd": 5.44, "Zr": 1.81}, "method": "Learned potentials made this structure. NEP89 quenched the two films, and PET-MAD relaxed them, and then, with every mass set to 25 u, melted the middle of the stack at 5000 K, held it at 3200 K for 4.5 ps, cooled it to 1400 K in 9 ps and then to 100 K, and relaxed it. r²SCAN in VASP at 420 eV (PAW, Γ point, dipole correction) then relaxed it for up to 12 steps, towards 0.12 eV/Å. Atoms tagged 0 stayed where the potentials put them, and those tagged 2 moved as one body. A threshold shift is the vacuum step of a blank, which is the same stack with a layer of HfO₂, less this stack's. The learned potential is poor for open 4f shells, so it melted Y in place of Gd, and only the DFT relaxation tells the two apart. There Gd is trivalent, with its 4f electrons held in the core, so their levels are left out of the gap. Our DFT code has no PAW file of Eu, Gd or Yb with 4f in the core, so VASP calculated these cells. The undoped ones are our DFT code's.", "check_against_measurements": "This method missed its check: for six elements, differences between mean shifts were 0.32 V off, where 0.25 was allowed and predicting no change gives 0.44. That supports a large change's direction, and not its size. The other quantities are unchecked. Measured with Gd alone, in other stacks: about −0.35 V from a cap of unknown dose, though +0.11 V without the gate's silicon overlayer (Caraveo-Frescas et al., Applied Physics Letters, 2012). No measured shift was compared for Zr.", "limits": "There is no silicon channel, gate metal or fixed charge, and the layer was put at the interface by hand. The potentials have no explicit long-range electrostatics. PET-MAD's energies favour large dipoles more than r²SCAN's do, so it probably exaggerates differences between layers. The slab's free faces can set its gap. The melt's height is fixed by an assumed volume for each oxide, which the added thickness mostly repeats.", "note": "This is one small glass. Its step scatters from glass to glass by 0.6 to 1.2 V, depending on the layer, so only the mean of many is a prediction. A state's shares are of its weight inside VASP's PAW spheres, and another division would give other shares.", "zero_of_the_shifts": "The blank only adds HfO₂ to HfO₂, which should shift nothing, yet its vacuum step lies 0.26 ± 0.05 V from that of the stack with no layer, for an unknown cause. So the zero of these shifts is unsure by about that much, and those from the blank were mostly more negative than the measured ones. This layer's mean shift is negative from the blank and positive from the stack with no layer, so the calculation doesn't show which way it moves a threshold.", "threshold_shift_of_all_cells_V": {"mean": -0.244, "standard_error": 0.07, "cells": 128, "mean_from_the_stack_with_no_layer": 0.021}, "r2SCAN": {"vacuum_step_hafnia_less_silica_eV": -1.856, "slab_gap_eV": 4.357, "highest_filled_state_shares": {"O": 0.94, "Si": 0.0, "Hf": 0.0, "Gd": 0.05, "Zr": 0.0}, "lowest_empty_state_shares": {"O": 0.13, "Si": 0.0, "Hf": 0.79, "Gd": 0.01, "Zr": 0.06}, "threshold_shift_V": 0.468, "largest_force_left_eV_per_angstrom": 0.097, "dopants": {"Gd": {"effective_coordination_number": 5.24, "oxygen_bond_angstrom": 2.298, "share_of_its_oxygens_on_Si": 0.45, "share_of_its_oxygens_on_Hf": 0.65}, "Zr": {"effective_coordination_number": 5.22, "oxygen_bond_angstrom": 2.08, "share_of_its_oxygens_on_Si": 0.27, "share_of_its_oxygens_on_Hf": 0.82}}, "Si_O_Si_bridges": 41, "oxygens_on_one_Si": 14, "O_O_bonds": 0}, "structure_from_the_learned_potentials": {"cell_angstrom": [10.5, 10.5, 29.0], "elements": "O O O Si O O Si Si O O O O O O Si O O Si Si O O O Si O O Si Si Si Si O O O Si Si O O O O O O O O O Si O Si O O O O O O Si Si Si O Si O Si O Si O O Si O Si Si O O O O O O O Hf O O O Hf O O O Hf O O O O Hf Hf Hf O Hf Hf Hf O Hf Hf O Hf O Hf Hf O O O Hf Hf O O O O O Hf O O O Hf O O O Hf Hf O Hf O Hf Hf O O O O O O O O O Hf O O O O O O O O O O O Gd O Zr Gd Zr O Gd O Gd Gd O O O O O O Gd", "tags": "001010111011001110000110000011110101011110001100110011000111111100001100212122211211121222112121112111212212211112122212222121111112221122221212111111111111111111111", "positions_angstrom": [[1.993, 1.491, 8.772], [4.124, 2.274, 7.375], [3.206, 9.403, 10.146], [9.264, 4.665, 5.85], [7.3, 8.24, 12.193], [5.684, 2.677, 5.343], [4.564, 10.029, 9.475], [3.823, 4.194, 11.004], [8.516, 8.837, 9.926], [8.797, 4.752, 7.405], [3.293, 0.802, 15.25], [0.97, 5.909, 9.825], [2.145, 7.383, 7.835], [10.11, 0.345, 8.527], [6.579, 5.426, 10.49], [8.264, 0.758, 10.274], [3.424, 3.711, 9.536], [0.971, 0.713, 7.764], [4.201, 2.12, 5.769], [4.209, 0.537, 5.407], [8.827, 8.846, 5.86], [8.691, 6.966, 14.214], [8.718, 10.236, 9.117], [0.707, 1.694, 6.481], [6.186, 9.282, 5.84], [2.077, 8.446, 6.602], [9.853, 7.606, 6.17], [4.667, 9.713, 6.228], [5.185, 1.716, 11.386], [5.052, 5.222, 11.064], [7.667, 5.096, 11.613], [6.659, 4.634, 9.063], [0.854, 7.152, 8.799], [1.386, 6.102, 11.399], [7.365, 2.613, 7.474], [2.582, 4.974, 11.759], [4.688, 10.034, 7.816], [4.779, 9.214, 15.63], [0.281, 5.582, 12.438], [0.792, 8.499, 9.747], [2.007, 7.568, 11.726], [10.065, 7.369, 7.796], [2.804, 2.816, 5.196], [7.881, 3.848, 8.392], [4.634, 1.077, 9.992], [8.14, 2.267, 10.815], [1.689, 9.894, 7.207], [1.978, 3.761, 7.473], [4.113, 2.868, 11.879], [6.703, 6.946, 9.993], [3.549, 8.567, 5.927], [7.71, 10.076, 7.863], [3.464, 9.95, 16.196], [3.512, 2.337, 15.919], [2.926, 2.761, 8.342], [8.186, 3.61, 5.177], [1.425, 3.113, 6.088], [5.87, 9.331, 10.14], [7.098, 8.372, 10.588], [1.159, 10.173, 11.902], [7.418, 7.895, 13.773], [8.962, 2.39, 12.206], [6.556, 2.528, 11.051], [1.789, 9.04, 10.934], [9.304, 6.249, 5.434], [7.235, 2.443, 5.852], [7.643, 9.903, 6.253], [7.726, 0.898, 5.561], [8.734, 3.234, 9.641], [6.426, 3.94, 14.185], [0.268, 4.088, 5.517], [0.856, 7.983, 5.618], [8.375, 4.834, 23.77], [7.049, 8.673, 19.416], [1.83, 3.081, 23.394], [9.471, 8.134, 20.17], [8.372, 1.335, 23.766], [0.359, 10.083, 22.009], [9.745, 8.332, 22.295], [4.226, 1.056, 20.077], [6.705, 10.448, 17.337], [0.357, 3.084, 22.007], [9.28, 6.494, 16.217], [7.498, 9.431, 14.419], [5.125, 2.031, 16.289], [3.082, 10.089, 21.811], [4.238, 4.9, 20.144], [1.831, 10.082, 23.396], [1.831, 6.581, 23.39], [7.082, 6.582, 23.398], [1.579, 0.967, 19.066], [5.664, 4.587, 18.623], [4.497, 8.334, 22.293], [5.5, 1.328, 18.427], [3.125, 8.334, 23.762], [8.347, 10.203, 19.69], [7.645, 6.753, 19.832], [7.039, 1.239, 19.721], [7.078, 3.082, 23.395], [10.242, 0.528, 15.57], [8.549, 3.12, 19.618], [0.415, 1.378, 17.42], [0.682, 1.333, 23.822], [8.077, 8.176, 16.599], [3.125, 4.832, 23.761], [9.745, 1.332, 22.295], [2.098, 7.128, 16.208], [5.934, 8.336, 23.823], [5.607, 3.081, 22.005], [7.673, 1.468, 15.336], [9.521, 1.395, 20.259], [9.845, 2.849, 18.023], [8.44, 10.173, 16.2], [3.084, 6.584, 21.807], [8.771, 6.23, 18.28], [5.61, 6.584, 22.008], [4.492, 1.332, 22.295], [0.684, 4.835, 23.82], [0.411, 7.189, 17.419], [8.333, 10.083, 21.812], [7.08, 10.082, 23.395], [9.743, 4.833, 22.295], [8.375, 8.332, 23.768], [7.18, 3.316, 15.939], [0.684, 8.33, 23.821], [3.394, 6.732, 19.589], [0.191, 6.622, 19.33], [9.461, 10.432, 17.985], [2.202, 2.434, 16.902], [1.801, 5.364, 19.305], [9.728, 4.837, 20.203], [8.332, 6.582, 21.812], [0.36, 6.582, 22.001], [5.933, 4.832, 23.82], [5.797, 6.595, 18.834], [3.243, 6.221, 14.788], [4.496, 4.832, 22.291], [5.931, 1.332, 23.821], [3.078, 3.078, 21.808], [3.124, 1.334, 23.77], [4.363, 3.049, 18.444], [8.329, 3.086, 21.811], [7.112, 4.688, 19.975], [5.611, 10.084, 22.002], [5.799, 4.966, 16.564], [0.377, 3.029, 13.898], [3.897, 10.25, 17.793], [8.65, 4.62, 15.683], [5.906, 8.346, 17.471], [3.562, 3.587, 14.902], [5.115, 5.369, 14.745], [5.787, 0.45, 14.565], [2.815, 9.972, 19.724], [4.277, 8.482, 20.15], [2.558, 3.213, 19.583], [1.767, 8.096, 19.635], [1.734, 4.615, 14.008], [10.473, 1.088, 13.299], [0.609, 5.983, 15.315], [3.537, 6.968, 17.575], [2.112, 9.108, 16.081], [6.11, 7.03, 14.282], [7.006, 3.045, 18.012], [5.366, 0.677, 12.57], [8.936, 4.576, 13.194]]}, "structure_after_r2SCAN": {"cell_angstrom": [10.5, 10.5, 29.0], "elements": "O O O Si O O Si Si O O O O O O Si O O Si Si O O O Si O O Si Si Si Si O O O Si Si O O O O O O O O O Si O Si O O O O O O Si Si Si O Si O Si O Si O O Si O Si Si O O O O O O O Hf O O O Hf O O O Hf O O O O Hf Hf Hf O Hf Hf Hf O Hf Hf O Hf O Hf Hf O O O Hf Hf O O O O O Hf O O O Hf O O O Hf Hf O Hf O Hf Hf O O O O O O O O O Hf O O O O O O O O O O O Gd O Zr Gd Zr O Gd O Gd Gd O O O O O O Gd", "tags": "001010111011001110000110000011110101011110001100110011000111111100001100212122211211121222112121112111212212211112122212222121111112221122221212111111111111111111111", "positions_angstrom": [[1.993, 1.491, 8.772], [4.124, 2.274, 7.375], [3.254, 9.376, 10.098], [9.264, 4.665, 5.85], [7.293, 8.08, 12.168], [5.684, 2.677, 5.343], [4.605, 10.021, 9.458], [3.939, 4.193, 10.94], [8.547, 8.838, 9.948], [8.797, 4.752, 7.405], [3.646, 0.727, 15.122], [0.996, 5.892, 9.79], [2.145, 7.383, 7.835], [10.11, 0.345, 8.527], [6.651, 5.451, 10.443], [8.254, 0.75, 10.255], [3.522, 3.717, 9.484], [0.971, 0.713, 7.764], [4.201, 2.12, 5.769], [4.209, 0.537, 5.407], [8.827, 8.846, 5.86], [9.018, 6.837, 14.024], [8.723, 10.228, 9.109], [0.707, 1.694, 6.481], [6.186, 9.282, 5.84], [2.077, 8.446, 6.602], [9.853, 7.606, 6.17], [4.667, 9.713, 6.228], [5.24, 1.717, 11.328], [5.166, 5.21, 11.095], [7.789, 5.148, 11.511], [6.652, 4.625, 9.04], [0.854, 7.152, 8.799], [1.489, 6.086, 11.337], [7.365, 2.613, 7.474], [2.704, 4.985, 11.642], [4.688, 10.034, 7.816], [5.1, 9.098, 15.37], [0.447, 5.518, 12.392], [0.804, 8.491, 9.749], [2.103, 7.548, 11.67], [10.065, 7.369, 7.796], [2.804, 2.816, 5.196], [7.881, 3.848, 8.392], [4.662, 1.075, 9.955], [8.163, 2.264, 10.769], [1.689, 9.894, 7.207], [1.978, 3.761, 7.473], [4.164, 2.865, 11.84], [6.714, 6.956, 9.894], [3.549, 8.567, 5.927], [7.71, 10.076, 7.863], [3.824, 9.839, 15.999], [3.92, 2.236, 15.797], [2.926, 2.761, 8.342], [8.186, 3.61, 5.177], [1.425, 3.113, 6.088], [5.907, 9.332, 10.149], [7.12, 8.345, 10.564], [1.249, 10.141, 11.855], [7.722, 7.773, 13.707], [8.998, 2.368, 12.142], [6.584, 2.565, 10.985], [1.86, 9.01, 10.891], [9.304, 6.249, 5.434], [7.235, 2.443, 5.852], [7.643, 9.903, 6.253], [7.726, 0.898, 5.561], [8.767, 3.228, 9.605], [6.794, 3.855, 14.034], [0.268, 4.088, 5.517], [0.856, 7.983, 5.618], [8.822, 4.665, 23.53], [7.508, 8.516, 19.097], [2.278, 2.912, 23.154], [9.91, 7.979, 19.956], [8.82, 1.166, 23.526], [0.806, 9.914, 21.769], [10.193, 8.163, 22.055], [4.686, 0.859, 19.865], [7.066, 10.293, 17.008], [0.804, 2.915, 21.767], [9.706, 6.365, 16.035], [7.931, 9.338, 14.246], [5.552, 1.92, 16.102], [3.529, 9.92, 21.571], [4.682, 4.745, 19.929], [2.278, 9.913, 23.156], [2.279, 6.412, 23.15], [7.529, 6.413, 23.158], [1.992, 0.739, 18.857], [6.122, 4.398, 18.468], [4.944, 8.165, 22.053], [5.935, 1.127, 18.213], [3.573, 8.165, 23.522], [8.794, 10.013, 19.489], [8.071, 6.614, 19.597], [7.482, 1.017, 19.461], [7.525, 2.912, 23.155], [10.637, 0.423, 15.433], [9.017, 2.966, 19.395], [0.838, 1.205, 17.24], [1.13, 1.164, 23.582], [8.593, 8.073, 16.377], [3.573, 4.662, 23.521], [10.192, 1.163, 22.055], [2.499, 7.032, 16.002], [6.381, 8.167, 23.583], [6.054, 2.912, 21.765], [8.134, 1.388, 15.1], [9.951, 1.235, 20.039], [10.33, 2.707, 17.842], [8.851, 10.071, 16.022], [3.531, 6.415, 21.567], [9.208, 6.098, 18.073], [6.057, 6.415, 21.768], [4.94, 1.162, 22.055], [1.132, 4.666, 23.58], [0.853, 7.047, 17.242], [8.78, 9.914, 21.572], [7.528, 9.913, 23.155], [10.19, 4.664, 22.055], [8.823, 8.163, 23.528], [7.559, 3.187, 15.772], [1.132, 8.161, 23.581], [3.861, 6.572, 19.343], [0.657, 6.466, 19.122], [9.859, 10.312, 17.791], [2.636, 2.337, 16.82], [2.265, 5.226, 19.04], [10.212, 4.657, 19.973], [8.779, 6.413, 21.572], [0.807, 6.413, 21.761], [6.38, 4.663, 23.58], [6.223, 6.413, 18.617], [3.607, 6.126, 14.583], [4.944, 4.663, 22.051], [6.378, 1.163, 23.581], [3.526, 2.909, 21.568], [3.571, 1.165, 23.53], [4.84, 2.857, 18.28], [8.776, 2.917, 21.571], [7.6, 4.546, 19.768], [6.059, 9.914, 21.762], [6.14, 4.763, 16.432], [0.582, 2.934, 13.736], [4.313, 10.118, 17.579], [8.991, 4.527, 15.562], [6.355, 8.091, 17.077], [3.934, 3.505, 14.808], [5.443, 5.233, 14.638], [6.177, 0.333, 14.393], [3.266, 9.791, 19.501], [4.73, 8.295, 19.94], [2.955, 3.045, 19.324], [2.224, 7.913, 19.437], [2.033, 4.45, 13.838], [10.532, 1.004, 13.175], [0.996, 5.876, 15.148], [3.965, 6.872, 17.333], [2.458, 9.01, 15.928], [6.506, 6.966, 14.498], [7.47, 2.876, 17.822], [5.487, 0.659, 12.476], [9.108, 4.515, 13.076]]}, "run_times": ["melt and quench of 2 cells with the learned potential PET-MAD, 64 runs (165 atoms): 2,067 to 12,737 s each on 4 vCPUs (AMD EPYC, Intel Xeon).", "r²SCAN relaxation in VASP, 128 runs (165 atoms): 1,001 to 4,158 s each on 16 vCPUs (AMD EPYC, Intel Xeon).", "HSE06 single point in VASP, 4 runs (165 atoms): 1,374 to 1,859 s each on 16 vCPUs (AMD EPYC, Intel Xeon)."]}